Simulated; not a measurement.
{"material": "amorphous AlN", "defect": "Ti in place of Al", "method": "These results are calculated by density functional theory, in the hybrid HSE06 unless a key names another functional. The film is modelled by 6 periodic cells, with no surface, which were chosen from 12 for a low energy and a wide gap. First the learned potential PET-MAD-S 1.6 quenched them from the melt at about 100 K/ps, with springs to keep hot anions from pairing. r²SCAN then aged each by keeping whichever of over 100 local disturbances lowered it, and r²SCAN+rVV10 relaxed it to zero stress. Plain r²SCAN then relaxed its atoms once more. Each site is a random Al atom of a cell. The film only relaxes about the defect, and isn't melted or annealed with it, so an impurity that was there during growth may be bonded otherwise. Our plane-wave PAW DFT code relaxed each charge at fixed volume and spin, first in r²SCAN (500 eV) from distorted starts and from the neighbouring charges' structures, and then in HSE06 (450 eV) from the best of those, at the k-point (¼, ¼, ¼), with Γ too for the band edges. Spin–orbit coupling and zero-point motion are left out. Charged cells have Kumagai and Oba's correction, and vertical levels that of Gake et al., both in our own code, with the film's dielectric constants from perturbation theory in r²SCAN, at Γ in one to three of its cells.", "known_error": "In our tests, mostly on vacancies, H and main-group guests in oxides and nitrides, a site's thermodynamic level in HSE06 moved by 0.05 eV in VASP at the same structures (root mean square), by 0.2 in a cell four times as large, and by 0.2 with 60% more starts, which moved a mean of six sites by 0.1. Most hardly moved, and a few by 1 eV or more. Those starts moved HSE06's vertical levels by 0.4 eV, and formation energies in both HSE06 and r²SCAN by 0.2, apart from two sites in Si₃N₄. Where we compared them, HSE06's gaps of such cells lay from about 1.5 eV under measured ones (SiO₂ and AlN) to about 1 over (Nb₂O₅), so whether a level near an edge is in a real film's gap isn't settled.", "check_against_measurements": "We found no measured level of an identified defect in an amorphous nitride. In HSE06, eleven vertical levels in amorphous oxides were 0.9 eV from measured absorption, photoemission and detrapping energies (root mean square), which misses our bar of 0.6, though an absorption also has the attraction that these leave out. The error in a change was 1.2 eV, against 2.1 for predicting none. HSE06's thermodynamic levels in two silicate glasses failed against redox potentials in melts: under 80% of pairs were in order, and changes were worse than predicting none. A melt compensates each charge and these cells don't, and the errors follow the defect's charge, by about 1 eV for each unit.", "definitions": "A level is the Fermi level at which two relaxed charges are equal in energy, whatever barrier lies between them. A vertical level keeps the atoms of its first charge, and has no attraction between electron and hole. Each method's edges are its own highest filled and lowest empty levels of the same cell with nothing added. They can be tail states, and they and the film's own traps can lie on the miscoordinated atoms that a fast quench leaves. U is the level at which a charge gains an electron less that at which it loses one. It is given only at sites where every carrier is on or beside the defect, and the spin on the Ti changes in both steps with no bond between anions made or broken, so its mean needn't be the difference of the mean levels. A carrier counts as spread if under about half of it lies in a sphere of 15 atoms' volume. So small a cell can't hold a shallow, hydrogen-like state. A state with no unpaired electron is spin-restricted. Each method has its own state of each charge, which is the lowest that it found, except that one with a spread carrier has to be 0.7 eV lower to count, and one with a carrier trapped elsewhere 0.5 eV. Charges that weren't tried can be lower, as the film itself can trap further carriers. A bond is any contact within 0.45 Å of the covalent radii's sum that no third atom bridges at over 80°. Formation energies have the Fermi level at the method's own valence edge, and exchange atoms with ω-Ti and fcc Al. They leave out what the glass itself gained, where undoing the defect shows a gain. If the Ti held all the change, its formal valence would be the charge plus 3. An atom's spin or share is that in its Voronoi cell.", "charges_tried": ["+1", "0", "−1"], "site": "1 of 6", "place_angstrom": [10.19, 6.32, 4.29], "bonds_of_the_Al_that_was_there_in_r2scan": "N at 1.80, N at 1.83, N at 1.89, N at 1.91 Å", "the_host_cells_atoms_by_number_of_bonds_in_r2scan": {"Al": {"3": 3, "4": 49, "5": 2}, "N": {"3": 2, "4": 51, "5": 1}}, "structure_before_relaxing_made_from_the_r2scan_host": {"lattice_angstrom": [[10.972, -0.127, -0.09], [-0.129, 10.337, -0.141], [-0.092, -0.14, 10.443]], "positions_angstrom": {"Al1": [5.47, 5.63, 4.34], "Al2": [7.01, 1.34, 4.86], "Al3": [6.74, 2.03, 1.72], "Al4": [3.84, 8.6, 9.27], "Al5": [10.75, 4.83, 9.37], "Al6": [0.8, 8.57, 9.4], "Al7": [9.38, 4.44, 1.67], "Al8": [1.65, 6.93, 5.14], "Al9": [2.84, 5.23, 2.66], "Al10": [7.05, 6.81, 0.55], "Al11": [7.99, 4.62, 7.83], "Al12": [0.64, 9.15, 3.95], "Al13": [5.4, 4.92, 1.94], "Al14": [9.89, 7.21, 7.39], "Al15": [7.62, 1.52, 7.86], "Al16": [5.3, 0.27, 7.46], "Al17": [8.82, 9.22, 3.79], "Al18": [3.38, 9.88, 4.87], "Al19": [5.1, 5.78, 8.97], "Al20": [0.51, 3.76, 3.93], "Al21": [2.85, 6.71, 0.05], "Al22": [0.71, 2.56, 0.64], "Al23": [5.67, 0.58, 10.02], "Al24": [2.01, 1.23, 3.03], "Al25": [10.78, 9.93, 0.9], "Al26": [3.81, 2.55, 0.87], "Al27": [4.61, 7.52, 6.63], "Al28": [10.83, 4.55, 6.49], "Al29": [7.0, 8.49, 8.48], "Al30": [8.34, 4.03, 4.35], "Al31": [1.98, 2.13, 6.27], "Al32": [9.34, 7.15, -0.18], "Al33": [4.79, 7.89, 2.25], "Al34": [5.08, 0.34, 2.57], "Al35": [6.36, 3.67, 9.68], "Al36": [7.57, 9.3, 1.2], "Al37": [2.52, 3.76, 8.76], "Al38": [2.58, 9.75, 1.14], "Al39": [0.64, 7.19, 1.79], "Al40": [4.37, 2.76, 3.86], "Al41": [7.81, 6.54, 2.83], "Al42": [3.14, 4.66, 5.68], "Al43": [10.6, 0.41, 8.47], "Al44": [9.1, 2.41, 10.29], "Al45": [0.74, 9.64, 6.51], "Al46": [8.67, 9.6, 6.28], "Al47": [2.26, 6.15, 7.94], "Al48": [7.73, 6.75, 5.73], "Al49": [2.4, 0.83, 9.16], "Al50": [5.85, 8.85, 4.79], "Al51": [9.99, 1.54, 5.62], "Al52": [9.47, 1.6, 2.7], "Al53": [5.18, 3.38, 6.76], "N54": [8.71, 6.1, 1.23], "N55": [3.77, 8.3, 0.71], "N56": [3.51, 0.99, 1.84], "N57": [4.13, 0.13, 9.01], "N58": [1.88, 8.89, 5.3], "N59": [8.19, 7.98, 7.05], "N60": [5.94, 7.04, 5.39], "N61": [6.19, 1.79, 6.59], "N62": [10.28, 0.98, 10.23], "N63": [6.8, 0.02, 8.61], "N64": [6.06, 4.54, 7.99], "N65": [1.33, 0.89, 7.56], "N66": [0.32, 3.02, 5.7], "N67": [9.24, 0.91, 7.22], "N68": [8.5, 4.9, 6.07], "N69": [7.76, 8.08, 10.09], "N70": [6.0, 5.39, 0.2], "N71": [1.4, 10.07, 10.19], "N72": [8.68, 7.36, 4.2], "N73": [1.93, 4.93, 4.28], "N74": [0.96, 4.72, 8.14], "N75": [0.52, 7.38, 3.55], "N76": [1.17, 9.91, 2.4], "N77": [2.24, 7.64, 8.94], "N78": [10.5, 3.85, 0.26], "N79": [7.4, 9.87, 4.85], "N80": [2.93, 1.44, 4.68], "N81": [0.0, 6.48, 6.11], "N82": [4.41, 6.22, 2.89], "N83": [2.27, 2.5, 10.09], "N84": [6.92, 4.95, 3.31], "N85": [10.84, 8.04, 0.34], "N86": [8.68, 2.14, 4.41], "N87": [3.38, 5.31, 9.24], "N88": [8.44, 2.71, 1.56], "N89": [4.63, 9.35, 6.15], "N90": [3.94, 3.73, 2.26], "N91": [9.92, 4.64, 3.47], "N92": [5.26, 7.59, 8.43], "N93": [9.4, 5.9, 8.72], "N94": [4.79, 4.11, 5.09], "N95": [5.9, 1.79, 3.42], "N96": [3.23, 3.27, 7.09], "N97": [8.01, 3.02, 8.94], "N98": [3.1, 6.41, 6.32], "N99": [10.26, 9.9, 5.0], "N100": [9.12, 10.03, 2.12], "N101": [0.51, 2.34, 2.6], "N102": [4.54, 9.26, 3.49], "N103": [6.39, 0.22, 1.23], "N104": [1.79, 5.93, 1.28], "N105": [6.67, 7.82, 2.07], "N106": [5.6, 2.51, 0.18], "N107": [10.71, 8.84, 7.85], "Ti108": [10.19, 6.32, 4.29]}}, "gap_in_hse06_ev": 3.72, "gap_in_r2scan_ev": 2.96, "levels": [{"charges": "+1/0", "above_valence_edge_in_hse06_ev": 3.0, "below_conduction_edge_in_hse06_ev": 0.73, "above_valence_edge_in_r2scan_ev": 2.51}, {"charges": "0/−1", "above_valence_edge_in_hse06_ev": 3.01, "below_conduction_edge_in_hse06_ev": 0.72, "above_valence_edge_in_r2scan_ev": 2.28, "notes_on_hse06": ["Here a carrier lies mainly on the film's atoms beyond the defect's first neighbours at charge −1, in a trap that the film has anyway or that the defect made."]}], "vertical_levels": [{"from_charge": "+1", "to_charge": "0", "above_valence_edge_in_hse06_ev": 3.94, "below_conduction_edge_in_hse06_ev": -0.22, "notes_on_hse06": ["Here it lies within the conduction band."]}, {"from_charge": "0", "to_charge": "+1", "above_valence_edge_in_hse06_ev": 2.05, "below_conduction_edge_in_hse06_ev": 1.68}], "states_in_hse06": [{"charge": "+1", "unpaired_electrons": 0, "lowest_of_the_charges_tried_at_fermi_levels": "below 3.00 eV", "formation_energy_in_r2scan_ev": -1.37, "correction_included_in_hse06_ev": 0.3, "bonds_of_the_added_Ti": "N at 1.83, N at 1.88, N at 1.93, N at 1.94, N at 2.71 Å", "unpaired_electrons_tried_in_either_method": [0], "starts": {"HSE06": 1, "r²SCAN": 7}, "largest_force_ev_per_angstrom": 0.014}, {"charge": "0", "unpaired_electrons": 1, "carriers": "on or beside the defect", "lowest_of_the_charges_tried_at_fermi_levels": "above 3.00 eV and below 3.01 eV", "formation_energy_in_r2scan_ev": 1.15, "bonds_of_the_added_Ti": "N at 1.94, N at 1.98, N at 1.99, N at 2.02, N at 2.57 Å", "atoms_with_most_spin": [{"atom": "Ti108", "spin": 0.74}], "other_minima": [{"uncorrected_energy_over_this_in_hse06_ev": -0.16, "unpaired_electrons": 1, "carriers": "some trapped elsewhere in the film"}], "unpaired_electrons_tried_in_either_method": [1], "starts": {"HSE06": 2, "r²SCAN": 8}, "largest_force_ev_per_angstrom": 0.014, "relaxed_positions_of_atoms_that_moved_over_0.15_angstrom": {"N81": [0.16, 6.57, 6.31], "N91": [9.91, 4.51, 3.37], "Ti108": [10.23, 6.14, 4.45]}}, {"charge": "−1", "unpaired_electrons": 0, "carriers": "some trapped elsewhere in the film", "lowest_of_the_charges_tried_at_fermi_levels": "above 3.01 eV", "formation_energy_in_r2scan_ev": 3.42, "correction_included_in_hse06_ev": 0.15, "bonds_of_the_added_Ti": "N at 1.87, N at 1.90, N at 1.90, N at 1.94, N at 2.60 Å", "shortest_new_or_shortened_unbridged_contacts_between_the_films_cations": ["Al11–Al28 at 2.79 Å"], "trapped_pairs": [{"what": "a pair of electrons", "mainly_on": [{"atom": "Al28", "share": 0.24, "from_the_added_atom_angstrom": 3.1, "bonds": "N at 1.89, N at 1.93, N at 2.07, Al at 2.79 Å"}, {"atom": "Al11", "share": 0.14, "from_the_added_atom_angstrom": 4.1, "bonds": "N at 1.91, N at 2.05, N at 2.15, N at 2.17, Al at 2.79 Å"}, {"atom": "Al5", "share": 0.12, "from_the_added_atom_angstrom": 4.9, "bonds": "N at 1.80, N at 1.83, N at 1.84 Å"}]}], "other_minima": [{"uncorrected_energy_over_this_in_hse06_ev": 0.38, "unpaired_electrons": 2}, {"uncorrected_energy_over_this_in_hse06_ev": 0.98, "unpaired_electrons": 2, "carriers": "on or beside the defect"}, {"uncorrected_energy_over_this_in_hse06_ev": 1.02, "unpaired_electrons": 0, "carriers": "on or beside the defect"}], "unpaired_electrons_tried_in_either_method": [0, 2], "starts": {"HSE06": 4, "r²SCAN": 13}, "largest_force_ev_per_angstrom": 0.02, "relaxed_positions_of_atoms_that_moved_over_0.15_angstrom": {"Al5": [10.53, 4.59, 9.06], "Al11": [8.25, 4.48, 7.67], "Al28": [10.85, 4.27, 6.68], "N68": [8.23, 5.06, 5.85], "Ti108": [10.08, 6.21, 4.42]}}]}